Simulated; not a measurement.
{"formula": "Cd2PdPuO6", "space_group": "C2/m", "property": "relaxed structure and formation energy", "method": {"name": "r²SCAN", "program": "dft", "known_error": "On compounds of Pa to Cm in our tests, with or without rVV10, it missed over 50 measured formation enthalpies by 0.07 to 0.08 eV per atom and 147 volumes by 2.2% on average."}, "notes": ["A learned potential took the relaxation's first steps, and DFT finished it. No distortion of lower symmetry was looked for, except any that an order of spins or orbitals brings, so the crystal may be unstable against one.", "The values with spin–orbit coupling rest on a further run, with no atom moved and the spins started along c. All the others leave it out. With Pa to Cm we haven't tested the coupling's effect on the formation energy against measurement, and it can differ much between functionals and between programs.", "The hull is built from a list of measured and predicted phases of these elements, in the same method. Most of those were relaxed by a learned potential and then loosely by DFT, which in a few left the potential's cell as it was.", "In our tests the cohesive energies of 22 transition metals missed by 0.4 eV per atom on average, and a compound carries its elements' errors in proportion.", "In our tests the cohesive energies of Th to Cm missed by up to 1 eV per atom.", "The density takes Pu's mass number as 244.", "A label such as O1 counts that element's sites, in the structure's order.", "Our list of phases has no other structure of this formula, so none was compared.", "A partly filled 5f shell has several states in r²SCAN, and a calculation can end in one that is up to 0.1 eV per atom above the lowest, with another gap and another ranking of the magnetic orders.", "The moments on plutonium are the spins alone, without the orbital moment, which opposes the spin and is usually as large or larger. The real moments on plutonium, and their order, may be quite different, or they may vanish.", "Plutonium has no stable isotope, so this crystal is radioactive.", "Its gap is called direct or indirect in the zone of the magnetic cell, which is twice as large as the crystal's primitive cell and folds its bands. r²SCAN puts the filled 5f levels of plutonium too high and the empty ones too low, so the real gap may be much wider than r²SCAN's, as it was by 1.5 to 2 eV in our tests of three dioxides.", "With spin–orbit coupling a gap in r²SCAN is usually too narrow, so it needn't be nearer the real one than the gap without.", "r²SCAN can choose the wrong magnetic order, or give one to a crystal that really has none."], "structure": {"cell": {"a": 10.866, "b": 5.642, "c": 5.098, "beta": 117.09}, "sites": [["Cd", "4i", 0.2426, 0, 0.682], ["Pd", "2a", 0, 0, 0], ["Pu", "2d", 0, 0.5, 0.5], ["O", "4i", 0.329, 0, 0.1593], ["O", "8j", 0.0911, 0.2374, 0.3235]], "relaxed_in": "r²SCAN", "before_relaxation": {"source": "a calculated one from the Alexandria database", "space_group": "C2/m", "cell": {"a": 11.16, "b": 5.699, "c": 5.165, "beta": 117.52}, "sites": [["Cd", "4i", 0.2452, 0, 0.6811], ["Pd", "2a", 0, 0, 0], ["Pu", "2d", 0, 0.5, 0.5], ["O", "4i", 0.33, 0, 0.1581], ["O", "8j", 0.0902, 0.2373, 0.3274]]}}, "values": {"formation_energy_eV_per_atom": -1.679, "energy_above_hull_meV_per_atom": 84, "cohesive_energy_eV_per_atom": 4.33, "band_gap_eV": 0.87, "gap_is_direct": false, "least_direct_gap_eV": 0.91, "density_g_per_cm3": 8.01, "volume_Å3_per_atom": 13.91, "magnetic_order": "antiferromagnetic", "kind_of_order_is_decided_in_this_method": true, "net_moment_μB_per_formula_unit": 0.0, "formation_energy_with_spin_orbit_eV_per_atom": -1.722, "band_gap_with_spin_orbit_eV": 0.74, "dimensions_of_bonding": 3, "is_polar": false, "nearest_neighbours_Å": {"Pu–O": 1.88, "Pd–O": 2.0, "Cd–O": 2.17}, "neighbours": {"Cd": "5 O (1 at 2.17, 2 at 2.26 and 2 at 2.35 Å) [distorted CdO₅ square pyramid]", "Pd": "4 O at 2.00 Å [PdO₄ square, angles 84 to 96°]", "Pu": "6 O (2 at 1.88 and 4 at 2.19 Å, the nearest two 180° apart) [PuO₆ octahedron, uneven bonds, angles 85 to 95°]", "O1": "1 Pu at 1.88 Å and 1 Cd at 2.17 Å", "O2": "1 Pd at 2.00 Å, 1 Pu at 2.19 Å and 2 Cd at 2.26 and 2.35 Å"}, "shortest_distances_of_other_pairs_Å": {"Cd–Pd": 3.27, "Cd–Pu": 3.32, "Cd–Cd": 3.42, "Pd–Pu": 3.8}, "lowest_mixture_of_other_formulas": [{"formula": "Cd2PdO4", "space_group": "Pbam", "share_of_atoms": 0.7, "formation_energy_eV_per_atom": -0.984, "structure_is_by_analogy": true}, {"formula": "PuO2", "space_group": "Fm-3m", "share_of_atoms": 0.3, "formation_energy_eV_per_atom": -3.581, "structure_is_from": "the Materials Project"}], "energy_above_that_mixture_meV_per_atom": 84}, "notes_on_the_results": {"notes": ["Through its 5 O, Cd shares edges with 2 Cd, 1 Pd and 1 Pu, and corners with 2 Pd and 3 Pu. Through its 4 O, Pd shares edges with 2 Cd, and corners with 4 Cd and 4 Pu. Through its 6 O, Pu shares edges with 2 Cd, and corners with 6 Cd and 4 Pd.", "The formation energy is relative to hcp Cd, fcc Pd (ferromagnetic in r²SCAN, unlike the real metal; the moments lower that metal by about 10 meV per Pd atom), distorted δ-Pu (not its usual form, antiferromagnetic in r²SCAN, unlike the real metal) and O₂ molecules."]}, "run_times": {"relaxation_and_ground_state": ["The learned potential PET-OMat, first guess at the structure, which DFT may not use (10 atoms): 8 s on 4 vCPUs (AMD EPYC).", "r²SCAN single point, 7 runs (10 atoms): from 19 s (96 k-points, light settings) to 96 s (120 k-points, spin-polarised, light settings) on 4 vCPUs (Intel Xeon), summing to 7.3 min.", "r²SCAN single point, 15 runs (spin-polarised): from 18 s (20 atoms, 48 k-points, light settings) to 2.8 min (20 atoms, 160 k-points) on 16 vCPUs, summing to 16 min.", "r²SCAN relaxation (10 atoms, 128 k-points, spin-polarised, 9 steps): 2.4 min on 16 vCPUs (Intel Xeon).", "r²SCAN single point with band energies, 3 runs (20 atoms, spin-polarised): from 59 s (48 k-points, bands at 13 k-points) to 3.6 min (160 k-points, bands at 36 k-points) on 16 vCPUs (Intel Xeon), summing to 8.0 min.", "r²SCAN+SOC single point with band energies, 2 runs (20 atoms, 48 k-points): 4.7 min (bands at 13 k-points) and 34 min (with a search for the band edges over many further k-points) on 16 vCPUs.", "Together these used 18 vCPU-hours."]}}